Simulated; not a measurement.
{"formula": "CuGaTeS", "space_group": "Cc", "property": "point defect", "of": {"defect": "Mg on Cu's site"}, "method": {"name": "HSE06 supercell at one k-point, with the atoms held where r²SCAN left them after a search in PBEsol, and corrected for its size", "program": "VASP 6.6.1, with our DFT code for the band gap and the permittivities, and pydefect 0.10.1 for the correction"}, "notes": ["Charges from +1 to −1 were calculated, in a supercell of 48 atoms whose images lie 10.6 Å apart. There, at one mean-value k-point, away from Γ, VASP relaxed eleven defect structures with PBEsol, and then, with r²SCAN, the best at each charge that the defect held. A relaxation stops, often at its first step in the second functional, once it is predicted to gain under 4 meV more in the first or 8 meV in the second, and that gain is counted. One that runs out of steps may have up to 50 meV left. The size correction (after Kumagai and Oba) uses a static permittivity of 11.8 to 12.9 by axis.", "Only the nearest neighbours are listed, so longer bonds may be left out.", "A shallow level's depth isn't the hybrid's own, since the model takes its mass and permittivity from the study in r²SCAN.", "The remaining notes are on the crystal's structure and ground state.", "r²SCAN puts Cu's and Ag's filled d levels too high, so such a compound's gap is typically 0.6 to 1.1 eV too narrow, and can close."], "structure": {"cell": {"a": 8.021, "b": 8.025, "c": 6.854, "beta": 124.91}, "sites": [["Cu", "4a", 0, 0.1517, 0], ["Ga", "4a", 0.0433, 0.3916, 0.4996], ["Te", "4a", 0.1456, 0.1189, 0.7502], ["S", "4a", 0.1524, 0.3752, 0.2495]], "relaxed_in": "r²SCAN", "starting_structure": "a calculated one from the Open Quantum Materials Database"}, "values": {"host_band_gap_eV": 1.62, "stable_charges": [1, 0], "transition_levels": [{"charges": "+1/0", "above_valence_band_eV": 1.61, "below_conduction_band_eV": 0.01, "kind": "shallow donor"}]}, "ground_state": {"method": "r²SCAN", "program": "our DFT code", "energy_above_hull_meV_per_atom": 40, "magnetic_order": "none"}, "notes_on_the_results": {"notes": ["VASP then ran HSE06 on three of the defect's structures and on the perfect cell, with the atoms held. Those are the states that were stable in r²SCAN or might become so, and the hybrid hasn't tested any other charge. The valence-band top is the perfect cell's highest level, moved by r²SCAN's step from its k-point to the true top, and the gap of 1.6 eV is HSE06's by our DFT code. These values leave out spin–orbit coupling, which narrows the ground state's gap by 0.03 eV.", "As the Fermi level rises through the gap, the defect's charge goes from +1 to 0. (+1/0) is shallow: no deeper state of its electron was found, and a hydrogen-like model with a calculated band mass of 0.14 free-electron masses binds it by roughly 0.013 eV. No negative state was found to be stable in the gap (though −1 misses by only 0.01 eV).", "Counting from the valence-band top, the study from r²SCAN's energies, in the same gap, has (+1/−1) at 1.59 eV.", "At a charge of +1, it has 2 S at 2.43 Å and 2 Te at 2.71 Å, where Cu had 2 S at 2.29 Å and 2 Te at 2.59 Å."], "on_the_method": {"known_error": "Twenty donors' levels were 0.13 eV from measured ones on average, but the eight deeper than 0.1 eV were 0.3 off and the worst 1.2."}}, "run_times": {"this_property": ["Our DFT code, r²SCAN single point (8 atoms, 60 k-points): 13 s on 4 vCPUs (AMD EPYC).", "Our DFT code, HSE06 single point with band energies (8 atoms, 80 k-points, bands at 4 k-points): 2.7 min on 16 vCPUs (AMD EPYC).", "Our DFT code, r²SCAN single point with band energies (8 atoms, 5×5×5 k-mesh, bands at 4 k-points): 18 s on 4 vCPUs (AMD EPYC).", "Our DFT code, r²SCAN DFPT Γ-point phonons, permittivity and Born charges with their ground state (8 atoms, 128 k-points, further k-points of its own for the field's response): 3.0 min on 16 vCPUs (AMD EPYC).", "pydefect, finite-size charge corrections, 18 runs: 2 to 3 s each on 4 vCPUs (AMD EPYC), summing to 44 s.", "Its runs, timed or not, include those on the perfect crystal, and the semilocal search for the defect's structures."]}}